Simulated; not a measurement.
{"formula": "Ir3Sn7", "space_group": "Im-3m", "property": "surface energy and work function", "of": {"face": "(1 0 0)", "terminations": ["2 Sn (out of IrSn4), with 2 Sn at 0.80 Å beneath it as cut", "IrSn2 (out of IrSn4), with Ir4Sn4 at 1.53 Å beneath it as cut"]}, "method": {"name": "r²SCAN on a slab", "program": "dft", "known_error": "In our r²SCAN tests, work functions were 0.2 eV too low on average and up to 0.7 (37 faces of 16 crystals), and five elements' mean surface energies within 21% of measurement; compounds' are untested."}, "notes": ["The surface stress is rough: in our test on one face of a metal, it went from 0.8 to 1.9 N/m with the mesh and the thickness.", "The cut shares one plane's atoms unevenly between the two sides, and a face that ends in a whole plane can have very different values.", "The cut breaks 36.0 Sn–Sn (2.78 to 3.61 Å) and 15.7 Ir–Sn (2.76 to 2.79 Å) bonds per nm², for the two new faces together.", "The slab's two sides differ, so its energy and stress are their means, and any pair of numbers is in the order of the terminations.", "The slab is bare and stoichiometric. A learned potential (PET-OMat) chose its cut and starting positions, from which r²SCAN relaxed it, with its middle held. A reconstruction may have been missed, and no other thickness was tried.", "The values leave out spin–orbit coupling.", "The remaining notes are on the crystal's structure and ground state.", "r²SCAN puts grey tin, the reference for Sn, about 0.1 eV per atom too far below white tin, the metal (against the real difference in Mehl et al., arXiv:2010.07168). So a metal's formation energy can be about 0.1 eV too high for each Sn atom, as our fit to measured intermetallics also finds, with a wide scatter. That changes its energy above the hull only where elemental Sn is a competing phase."], "structure": {"cell": {"a": 9.428}, "sites": [["Ir", "12e", 0.342, 0, 0], ["Sn", "12d", 0.25, 0, 0.5], ["Sn", "16f", 0.1648, 0.1648, 0.1648]], "relaxed_in": "r²SCAN", "starting_structure": "a measured one from the Crystallography Open Database", "slab": {"atoms": 60, "thickness_A": 14.1, "surface_cell": {"a": 9.43, "b": 9.43, "gamma": 90.0}}}, "values": {"mean_surface_energy_J_per_m2": 0.89, "work_function_eV": [4.46, 4.3], "mean_tensile_surface_stress_averaged_over_directions_N_per_m": 1.4, "outer_atoms_move_out_from_slab_middle_A": [{"Sn": 0.06}, {"Ir": -0.72, "Sn": -0.2}]}, "ground_state": {"method": "r²SCAN", "program": "dft", "energy_above_hull_meV_per_atom": 23, "magnetic_order": "none"}, "notes_on_the_results": {"notes": ["Another cut of this face gives 0.88 J/m², as the mean of its two sides.", "Another cut of this face gives 0.86 J/m².", "The remaining notes are on the crystal's structure and ground state.", "Spin–orbit coupling takes the ground state's density of states at the Fermi level from 0.09 to 0.18 per eV per atom."]}, "run_times": {"this_property": ["The learned potential PET-OMat, first guess at the structure, which DFT may not use (20 atoms): 10 s on 4 vCPUs (Intel Xeon).", "The learned potential PET-OMat, screening and relaxations of candidate slabs, 4 runs (at most 112 atoms): from 35 s (1 face) to 2.2 min (7 faces) on 16 vCPUs, summing to 4.4 min.", "r²SCAN relaxation in a fixed cell, 8 runs (cell with vacuum): from 60 s (40 atoms, 25 k-points, 7 steps) to 2.8 min (60 atoms, 15 k-points, 8 steps) on 16 vCPUs (AMD EPYC), summing to 14 min.", "r²SCAN single point, 12 runs: from 42 s (20 atoms, 504 k-points) to 3.0 min (20 atoms, 595 k-points) on 16 vCPUs (AMD EPYC), summing to 20 min.", "Together these used 10 vCPU-hours.", "These runs were for 8 cuts of its faces together."]}}